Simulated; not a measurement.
{"formula": "NaLiGe2F6", "space_group": "C2/c", "property": "Bader charges", "method": {"name": "r²SCAN, with Bader's analysis of the density", "program": "our DFT code", "known_error": "In our tests on over 100 crystals, our DFT code's and VASP's mean charges of an element differed by 0.01 e in the median, and by about 0.3 e at most, in perchlorates, where our DFT code's match a calculation with all the electrons."}, "notes": ["A Bader charge is not an oxidation state: in a salt it's usually smaller, and in an alloy it also counts how the atoms share the space.", "Our own script averages the atoms' charges, and gives any maximum of the density on a bond between two like atoms of a non-metal or metalloid to those atoms.", "The remaining notes are on the crystal's structure and ground state.", "The gap of a halide in r²SCAN is typically 25 to 35% too narrow, by our tests."], "structure": {"cell": {"a": 9.868, "b": 10.152, "c": 7.144, "beta": 118.2}, "sites": [["Na", "4e", 0, 0.054, 0.25], ["Li", "4e", 0, 0.7499, 0.25], ["Ge", "8f", 0.1802, 0.3718, 0.2575], ["F", "8f", 0.1034, 0.1229, 0.6582], ["F", "8f", 0.1319, 0.3489, 0.9781], ["F", "8f", 0.1859, 0.1913, 0.2931]], "relaxed_in": "r²SCAN", "starting_structure": "a calculated one from the Alexandria database"}, "values": {"mean_charges_e": {"Na": 0.91, "Li": 0.92, "Ge": 1.49, "F": -0.8}, "mean_basin_volumes_Å3": {"Na": 8.9, "Li": 3.1, "Ge": 20.9, "F": 17.2}}, "ground_state": {"method": "r²SCAN", "program": "our DFT code", "energy_above_hull_meV_per_atom": 102, "magnetic_order": "none"}, "run_times": {"this_property": ["Our DFT code, r²SCAN single point with Bader charges (20 atoms, 144 k-points): 15 s on 16 vCPUs (Intel Xeon)."]}}